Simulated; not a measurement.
{"formula": "V8MoRu2", "space_group": "C2/m", "property": "electric field gradients and quadrupole couplings", "method": {"name": "r²SCAN", "program": "dft", "known_error": "In our tests on 74 crystals, 83 quadrupole couplings of various elements lay typically 10% from the measured ones, and within 25% four times in five, though small ones can be far off."}, "notes": ["The gradients are for atoms at rest. Vzz is the tensor's principal value of largest size. A coupling is the size of eQVzz/h, for the isotope's tabulated quadrupole moment Q (Stone, IAEA, INDC(NDS)-0833, 2021). A site's number counts its element's sites in the structure's order."], "caution": "Some of these results are doubtful; see the notes after them.", "structure": {"cell": {"a": 12.38, "b": 4.209, "c": 6.537, "beta": 120.22}, "sites": [["V", "4i", 0.0894, 0, 0.4534], ["V", "4i", 0.1818, 0, 0.9116], ["V", "4i", 0.3643, 0, 0.8201], ["V", "4i", 0.4512, 0, 0.2745], ["Mo", "2a", 0, 0, 0], ["Ru", "4i", 0.2747, 0, 0.3657]], "relaxed_in": "r²SCAN", "starting_structure": "a guess, made by putting other elements into another crystal's structure, and relaxing or resizing it with learned potentials"}, "values": {"sites": {"V1": {"Vzz_1e21_V_per_m2": 0.32, "asymmetry": 0.29, "Vzz_axis": "at 88° to its shortest bond (to V)", "isotope": "51V", "quadrupole_coupling_size_MHz": 0.398, "highest_NQR_line_MHz": 0.085}, "V2": {"Vzz_1e21_V_per_m2": -1.03, "asymmetry": 0.31, "Vzz_axis": "at 55° to its shortest bond (to V)", "isotope": "51V", "quadrupole_coupling_size_MHz": 1.3, "highest_NQR_line_MHz": 0.275}, "V3": {"Vzz_1e21_V_per_m2": 0.95, "asymmetry": 0.03, "Vzz_axis": "at 59° to its shortest bond (to Mo)", "isotope": "51V", "quadrupole_coupling_size_MHz": 1.2, "highest_NQR_line_MHz": 0.257}, "V4": {"Vzz_1e21_V_per_m2": 0.98, "asymmetry": 0.31, "Vzz_axis": "at 53° to its shortest bond (to Ru)", "isotope": "51V", "quadrupole_coupling_size_MHz": 1.24, "highest_NQR_line_MHz": 0.262}, "Mo": {"Vzz_1e21_V_per_m2": 4.18, "asymmetry": 0.13, "isotope": "95Mo", "quadrupole_coupling_size_MHz": 2.23, "highest_NQR_line_MHz": 0.666}, "Ru": {"Vzz_1e21_V_per_m2": -2.37, "asymmetry": 0.01, "isotope": "101Ru", "quadrupole_coupling_size_MHz": 26.4, "highest_NQR_line_MHz": 7.91}}}, "ground_state": {"method": "r²SCAN", "program": "dft", "energy_above_hull_meV_per_atom": 0, "magnetic_order": "none"}, "notes_on_the_results": {"notes": ["At V1, a coarser mesh of k-points changes the gradient by 23%.", "At V3, a coarser mesh of k-points changes the gradient by 7%.", "At V4, a coarser mesh of k-points changes the gradient by 7%.", "By Löwdin's projections, V2's d orbitals hold 3.99 electrons, and dxy + dx²−y² − (dxz + dyz)/2 − dz² is +0.01, with z along the axis of Vzz; V3's d orbitals hold 3.92 electrons, and dxy + dx²−y² − (dxz + dyz)/2 − dz² is −0.01, with z along the axis of Vzz; V4's d orbitals hold 3.98 electrons, and dxy + dx²−y² − (dxz + dyz)/2 − dz² is +0.01, with z along the axis of Vzz. These counts move charge from anions to cations, so they compare only between sites with like neighbours, and to about 0.03 electron. A positive imbalance makes Vzz more positive, but uneven p orbitals, which aren't counted, often outweigh it.", "At Mo and Ru, a coarser mesh of k-points may change the gradient by up to a quarter, or by 0.04 × 10²¹ V/m² where it is small."]}, "run_times": {"this_property": ["r²SCAN single point with electric field gradients, 2 runs (11 atoms): 15 s (640 k-points) and 26 s (1,296 k-points) on 16 vCPUs (AMD EPYC).", "r²SCAN single point (11 atoms, 640 k-points): 21 s on 16 vCPUs (AMD EPYC).", "Together these used 17 vCPU-minutes."]}}